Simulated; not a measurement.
{"film": "ZrSi2", "face": "ZrSi₂(021)", "precursor": "ZrCl4", "co_reactants": ["Si3H8"], "about": "A calculated cycle of thermal atomic layer deposition (ALD), in growth on one face of the film itself, so it says nothing of nucleation on another material. Its values are calculated, and use a measurement only where they say so. The precursor and the process may never have been tried, and volatility wasn't calculated. * marks an adsorbed species, (g) a gas and (s) a solid. Formulas show which atoms are joined, and no multiple bonds.", "caveat": "In rev-vdW-DF2's tests of this slab with Cl, CO and an adatom, a finer k-mesh than the energies' moved an energy of adsorption by up to 0.02 eV (1.3%), a wider cell (where the site was the same) by 0.03 eV (2.3%), and more held layers by 0.10 eV (7.1%), where the percentages are of those energies' mean size. By rev-vdW-DF2's static energies this ending would take up more Si even at the film's Si-poor limit, so a lone fragment here binds to a face that would probably be partly covered.", "series": ["Thermal ALD on ZrSi₂(021) with Si3H8, in which the metal's precursor changes", "Thermal ALD on ZrSi₂(021) from ZrCl4, in which the co-reactant changes", "Thermal ALD from ZrCl4 and Si3H8, in which the film or its face changes"], "conditions": "ZrCl4 at 10 Pa for 2 s, then Si3H8 at 100 Pa for 10 s, each followed by 5 s in vacuum.", "method": {"slab": "The slab was cut from the crystal at rev-vdW-DF2's lattice (a = 3.698, b = 14.789, c = 3.674 Å), and is 8.9 Å thick, with its lowest 56% of atoms held and Si outermost. In rev-vdW-DF2 it had the lowest surface energy, by only 2.8%, of 36 endings of 9 low-index faces that aren't polar, each in its smallest cell, at chemical potentials midway between those of the film's equilibria with its two neighbouring solids.", "dft": "Plane-wave PAW DFT in our DFT code. Each adsorbed fragment and each step was calculated alone on a slab about 11 to 14 Å wide. Learned potentials proposed poses and paths, and rev-vdW-DF2 gave the structures and the adsorbates' harmonic vibrations. r²SCAN+rVV10, optB88-vdW and RPBE are single points on those. optB88-vdW is close kin to rev-vdW-DF2, so their agreement shows little. RPBE has no dispersion, and can leave a molecule unbound on those structures, which acts as a false barrier to its landing, so its kinetics means little for bulky precursors.", "network": "The steps were listed by rule: the loss of each ligand, the scissions of small fragments, chosen transfers of H and of ligands, and the ways to volatile products. A step outside that list may be faster. A metal complex or silane that any of our cycles doses is taken only in the pose in which it lands, even where a step makes it on the face. Some have a form that is lower by 0.2 to about 2 eV, so such a step can be far too slow.", "rates": "Harmonic transition-state theory, on the adsorbates' own modes less a saddle's lowest, with those under 50 cm⁻¹ raised to that, and ideal gases with their full entropy. There's no tunnelling, and equivalent paths count once. Diffusion and a molecule's landing in its adsorbed state are assumed to have no barrier. An atom joins or leaves a solid, with no barrier, as a bare adatom. On a flat face a lone one usually lies well above the solid, so the last ligand may leave more easily at a real step or island. A metal atom can also do so with one of the face's O, as at a kink, and in a further run with one halogen. Either can give etching, which may or may not be real. Where DFT's layers of a compound film's own elements, or of Al or Zn, gather into islands, atoms also pass straight between those and the solids, which can speed etching as well as growth, though a step's values are a lone adatom's. Other atoms first have to leave theirs.", "simulation": "Our own mean-field rate equations, with 15 sites a nm² and nothing fitted to measurements, ran from the clean face for up to 100 cycles. Residues can go on building up for thousands, so even a growth that isn't marked as still changing may later fall, or stop. By-products never return, one with a metal, Si or B but no C or H leaves no faster than its vapour pressure in that functional allows (where it isn't also a reactant, and the calculated solids and 100 Pa of O2 can make it up; RPBE's is often many powers of ten above the others', and can give false etching), and the face keeps its structure. In a cycle, residues stay on top and block the face, and a solid that their chemical potentials favour is only noted. The precursor was also run by itself, on the steps that all its cycles on this face share, and once more with its metal's carbides, nitrides, oxides and phosphides free to grow and one atomic layer of the film within reach. Any carbon of its own can also become graphite, with no barrier, in a third such run, and in no other. In those three its own O, and its N except on a nitride, are crowded as its other fragments are. No other solid has a surface of its own, so the model can miss the growth of an oxide that ends a real window. The cycles ended sooner only where they repeated exactly, or were very slow to integrate. Any others are marked as still changing if their deposit varied by over 5% plus 0.005 atoms a nm² in the last 30, unless they swing. A swing's mean can depend on the time steps. The metal and each calculated compound of the film's two elements can grow, with no barrier to nucleation or to mixing, though a bare metal atom reaches a compound only through its pure solid, and one atomic layer of the earlier film can react in each cycle, or in the whole of a reactant's run by itself. Many windows rest on that depth. Si or B that nothing takes up stays adsorbed, so its dose limits itself by assumption. Bare foreign adatoms that are under 1e-20 a site name no solid, unless the face also holds islands of them, or bare carbon chains.", "crowding": "A fragment's binding weakens as in DFT's layers of it, or of one with the same two or more atoms other than H, and steeply beyond the densest, which a small cell can make too sharp for a large ligand. Any other, and NH3, is raised by the layer's spreading pressure times its van der Waals footprint, and if it's volatile by at most its binding. Any attraction in DFT's layers is left out, unless single atoms gather into islands. A gas with a calculated vapour pressure counts as volatile above 1e-4 Pa, a sharp switch that can itself start or stop the growth. Only this cycle's own layers lend their curves, so another cycle on this face may crowd the same fragment differently. A molecule that may lie on top of the layer takes almost no room, so one that evaporates slowly can pile up past a layer. A metal complex's saddle is raised as its reactants are, and any other by the mean of its two sides. There are no hydrogen bonds between unlike species, so NH3 and H2O are hindered too much. In 5678 of our rev-vdW-DF2 calculations of a fragment or a saddle in a layer of another, made after this rule was chosen, the mean rise was 0.52 eV, and 0.80 eV by this rule, whose mean error was 0.50 eV (77% of the rises' mean size). 40% of those layers were of O, CO, Cl or F, and 75% on pure metals. A full layer can jam, since a step's products need their whole size in it, which can give a false lack of growth. Growth can be very sensitive to those sizes: making one residue 7% smaller cut one cycle's a hundredfold, and giving fragments that differ only in H their own sizes, in place of one, moved some onsets by over 200 K, in several functionals alike. The model also assumes that H crowds only H, that bare metal atoms crowd only each other, that a co-reactant's own O, N, halogen, Si, B, Al or Zn species crowd only each other (but for O beside a halide or oxide precursor), and that all the rest crowd each other. In DFT's layers those groups do crowd each other. The assumption stands in for a real layer's defects and for reactions on top of it, so the groups' amounts can add up to more than a real face holds. One further run has a single group."}, "checks_against_measurements": ["This model missed our pass mark against published processes (70% of each outcome right, and temperatures within 50 K, better than guessing their median and 75% in order). So did an earlier version, whose cases guided its changes. It ran at its own doses, on flat faces, and is fitted to no case, but wasn't built blind to any. Growth counted, self-limited or not, at any temperature that the paper tried, unless one foreign solid stayed favoured. The figures are rev-vdW-DF2's. Its new cases are too few for a pass. Of 6 processes that grew the metal, it grew it in 3, but all of those are just old cases with one more dose. In 6 that grew an oxide or a nitride, it grew no metal, but nothing else either. For 7 precursors, its temperatures of decomposition were a mean 219 K from the published ones (42% of the absolute temperature; +162 K with its sign), or 120 K (23%; +40 K) if their carbon can become graphite, against 85 K for guessing their median. Many of the published ones are only upper bounds, and one is disputed. On the old cases, which are no test of the changes, it grew the metal in 19 of the 24 that did (RPBE in 4, and rev-vdW-DF2 in 2 if every adsorbate crowds every other), and wrongly in 3 of the 11 that didn't. It was off by 78 K (16%; +58 K) in 18 lowest reported temperatures of growth, against 47 K for guessing, and by 267 K (50%; +255 K) in 8 of decomposition, or 126 K (24%; +37 K) with graphite, against 86 K. Temperatures outside 50 to 650 °C count as those ends, and without graphite 9 of the 15 precursors didn't decompose below 650 °C. Most of the processes that grew the metal burn the ligands of Ru, Rh or Ir, and none confirms the model's growth from a chloride, or of a silicide or an aluminide.", "The model also missed our pass mark on published processes for Co, Cu, Ni, Pt, W and four nitrides, with no silicide or aluminide among them. They were listed beforehand, but the model was then changed after runs on closely related cycles, and a few weren't calculated. In rev-vdW-DF2 it grew the metal in 13 of 15 that did (7 if every adsorbate crowds every other, and 4 in RPBE), though two of those were only a Cu precursor's own decomposition. The count stayed at 13 until more of nitrogen's steps were added, which made it 14, but that came after these results had been seen, so the gain is no test. It grew the metal in just 2 of 12 more that had been set aside as poorer tests. It grew a conducting nitride in 2 of 10 that did, and only from 450 °C. Of 28 that gave an oxide, another nitride or nothing, it wrongly grew the conductor in 11 (4 with that crowding), and nothing in 14. With O₂ or O₃ as the only co-reactant, all 12 processes of Co, Cu, Ni and W really gave oxides, but it gave the metal in 7. It was off by a mean 122 K (23% of the absolute temperature; +89 K with its sign) in 11 lowest reported temperatures of growth, most of all on the nitrides, against 79 K for guessing their median. In 11 temperatures of decomposition, many only bounds and none on Cu or Ni, it was off by 264 K (51%; +264 K), or 135 K (26%; +84 K) with graphite, against 66 K. Those figures count as 650 °C the 2 that didn't grow below that, and the 7 that didn't decompose (1 with graphite).", "Against the tabulated enthalpies of 26 whole reactions of 12 precursors (halides, carbonyls and RuO₄), for each molecule of precursor, the mean absolute error was 1.57 eV (47% of the mean size) in rev-vdW-DF2, 1.59 (47%) in r²SCAN+rVV10, 1.94 (57%) in optB88-vdW and 1.76 (52%) in RPBE. Every one was too far uphill in every method, so the methods' spread doesn't show this error. VASP repeated three of them in all but RPBE, and was a further 0.05 to 0.36 eV uphill (2% to 13% of the error). In rev-vdW-DF2, 93 differences between them of over 0.3 eV (5.1 on average) were 15% off, and 95% had the right sign. So rev-vdW-DF2 missed our pass mark (0.5 eV and 15%). For 3 that burn two precursors' ligands, the mean absolute error was 5.53 eV (8.9% of the mean size) in rev-vdW-DF2, 4.46 (7.1%) in r²SCAN+rVV10, 5.67 (9.1%) in optB88-vdW and 4.88 (7.8%) in RPBE. So rev-vdW-DF2 missed our pass mark (the same).", "Against 15 barriers of small molecules on Ru, Rh, Ir and NiAl, derived from measurements (three are those of functionals that match molecular beams, one of them RPBE), the mean absolute error was 0.41 eV (46% of the mean size) in rev-vdW-DF2, 0.50 (55%) in r²SCAN+rVV10, 0.35 (39%) in optB88-vdW and 0.16 (18%) in RPBE. On average rev-vdW-DF2 put the 7 from the gas 0.56 eV (77%) too low, the 5 splittings on the surface 0.29 eV (31%) too low and the 3 recombinations 0.28 eV (22%) too high. In rev-vdW-DF2, 29 differences between them of over 0.2 eV (0.87 on average) were 58% off, and 86% had the right sign. So rev-vdW-DF2 missed our pass mark (0.2 eV and 25%, with differences under 50% off and 85% right in sign). RPBE met it. Trends between faces are barely tested. No measured case had a halogen, a precursor or a large ligand, or was on Mo or a silicide.", "Against 9 binding energies of H, O and small molecules on Ru, Rh and Ir, derived from measurements, the mean absolute error was 0.33 eV (29% of the mean size) in rev-vdW-DF2, 0.49 (43%) in r²SCAN+rVV10, 0.33 (29%) in optB88-vdW and 0.29 (25%) in RPBE. In rev-vdW-DF2, all of them were too strong. RPBE's error is mostly that of NH₃ and two alkanes, which it binds too weakly or not at all. In rev-vdW-DF2, 7 differences between them of over 0.2 eV (0.61 on average) were 25% off, and 100% had the right sign. So rev-vdW-DF2 missed our pass mark (0.2 eV and 25%, with differences under 50% off and 85% right in sign). Trends between faces are barely tested. No measured case had a halogen, a precursor or a large ligand, or was on Mo or a compound."], "this_network": {"fragments": 31, "steps": {"with a saddle": 41, "with no saddle on their lowest proposed path": 1, "dropped, since a fragment of theirs falls apart by itself": 1}, "layers": 7}, "how_steps_are_given": "Each functional's list is the reaction energy and the barrier (electronic, in eV), and log10 of the rate constant per second at 200, 300 and 400 °C. All are for the bare face, and count from reactants that lie apart, so crowding changes them. A rate is the constant times each reactant's coverage, and a landing's is for one site at its dose's pressure. The bonds and the prefactor are rev-vdW-DF2's, and the prefactor goes with the electronic barrier at 300 °C. The lists of fastest steps rank only scissions, chosen transfers and desorption, and not additions or most other reverse steps, which may be faster.", "cycle": {"simulation": "rev-vdW-DF2's at 425 °C", "outcome": "self-limited growth", "its last cycle's balance for each Zr atom, to two figures, without traces but with side reactions, which an endless supply of gas can make huge": "ZrCl4(g) + 1.3 Si3H8(g) → ZrSi2(s) + 2 SiCl2(g) + 5.3 H2(g)", "route": "One closed route along that cycle's net flows, for one unit of ZrSi2. Others run beside it, so its net reaction needn't be the balance.", "net": {"reaction": "ZrCl4(g) + 4/3 Si3H8(g) → ZrSi2(s) + 2 SiCl2(g) + 16/3 H2(g)", "electronic energy, and free energy at 200, 300 and 400 °C with each gas at 1 bar, in eV": {"rev-vdW-DF2": [2.46, -0.43, -0.97, -1.51], "r²SCAN+rVV10": [3.32, 0.43, -0.1, -0.64], "optB88-vdW": [2.89, 0.0, -0.53, -1.07], "RPBE": [3.17, 0.28, -0.25, -0.79]}, "agreement": "The functionals agree on the sign at 300 °C, where they differ by up to 0.87 eV, or 188% of its mean size."}, "doses": [{"dose": "ZrCl4", "sum": "ZrCl4(g) + 4 Si* → ZrSi2(s) + 2 SiCl2(g)", "steps": [{"step": "ZrCl4(g) → ZrCl4*", "rev-vdW-DF2": [-1.64, 0.0, 3.7, 3.7, 3.6], "r²SCAN+rVV10": [-1.64, 0.0, 3.7, 3.7, 3.6], "optB88-vdW": [-1.61, 0.0, 3.7, 3.7, 3.6], "RPBE": [0.02, 0.02, -1.9, -1.7, -1.4]}, {"step": "ZrCl4* → ZrCl3* + Cl*", "rev-vdW-DF2": [-0.67, 0.21, 11.1, 11.5, 11.8], "r²SCAN+rVV10": [-0.8, 0.05, 12.8, 12.9, 13.0], "optB88-vdW": [-0.62, 0.15, 11.8, 12.1, 12.3], "RPBE": [-0.74, 0.0, 13.0, 13.1, 13.1], "bonds_at_the_saddle": "Zr–Cl 3.19 Å", "log10_prefactor": 13.4}, {"step": "ZrCl3* → ZrCl2* + Cl*", "rev-vdW-DF2": [0.0, 0.9, 3.2, 4.9, 6.0], "r²SCAN+rVV10": [-0.05, 1.02, 1.9, 3.8, 5.1], "optB88-vdW": [0.07, 0.94, 2.7, 4.5, 5.7], "RPBE": [-0.04, 0.94, 2.7, 4.5, 5.7], "bonds_at_the_saddle": "Zr–Cl 3.36 Å", "log10_prefactor": 12.8}, {"step": "ZrCl2* → ZrCl* + Cl*", "rev-vdW-DF2": [0.06, 0.86, 3.7, 5.3, 6.4], "r²SCAN+rVV10": [0.02, 0.89, 3.4, 5.0, 6.2], "optB88-vdW": [0.09, 0.85, 3.8, 5.4, 6.5], "RPBE": [0.01, 0.6, 6.4, 7.5, 8.3], "bonds_at_the_saddle": "Zr–Cl 3.57 Å", "log10_prefactor": 12.8}, {"step": "ZrCl* → Zr* + Cl*", "rev-vdW-DF2": [0.65, 1.32, -1.9, 0.5, 2.3], "r²SCAN+rVV10": [0.66, 1.5, -3.7, -1.0, 1.0], "optB88-vdW": [0.72, 1.37, -2.4, 0.1, 1.9], "RPBE": [0.89, 1.64, -5.3, -2.2, -0.1], "bonds_at_the_saddle": "Zr–Cl 3.28 Å", "log10_prefactor": 12.2}, {"step": "Cl* + Si* → SiCl*", "times": "2", "rev-vdW-DF2": [0.39, 1.03, 1.8, 3.8, 5.1], "r²SCAN+rVV10": [0.43, 1.25, -0.5, 1.8, 3.4], "optB88-vdW": [0.43, 1.02, 1.9, 3.9, 5.2], "RPBE": [0.15, 1.08, 1.3, 3.3, 4.7], "bonds_at_the_saddle": "Si–Cl 2.58 Å", "log10_prefactor": 12.8}, {"step": "SiCl* + Cl* → SiCl2*", "times": "2", "rev-vdW-DF2": [0.87, 1.08, 0.9, 2.9, 4.4], "r²SCAN+rVV10": [0.89, 1.23, -0.6, 1.7, 3.3], "optB88-vdW": [0.77, 1.03, 1.4, 3.4, 4.7], "RPBE": [0.78, 1.08, 1.0, 3.0, 4.4], "bonds_at_the_saddle": "Si–Cl 2.30 Å", "log10_prefactor": 12.5}, {"step": "SiCl2* → SiCl2(g)", "times": "2", "rev-vdW-DF2": [2.33, 2.33, -7.0, -2.9, 0.0], "r²SCAN+rVV10": [2.73, 2.73, -11.3, -6.4, -3.0], "optB88-vdW": [2.27, 2.27, -6.4, -2.4, 0.4], "RPBE": [1.68, 1.68, -0.1, 2.8, 4.8], "log10_prefactor": 17.6}, {"step": "Zr* → Zr(s)", "reaction_energy_eV": {"rev-vdW-DF2": 0.42, "r²SCAN+rVV10": 0.54, "optB88-vdW": 0.37}}, {"step": "1/2 Zr(s) + Si* → 1/2 ZrSi2(s)", "times": "2", "reaction_energy_eV": {"rev-vdW-DF2": -0.78, "r²SCAN+rVV10": -0.8, "optB88-vdW": -0.73, "RPBE": -0.72}}]}, {"dose": "Si3H8", "sum": "4/3 Si3H8(g) → 16/3 H2(g) + 4 Si*", "steps": [{"step": "Si3H8(g) → Si3H8*", "times": "4/3", "rev-vdW-DF2": [-0.81, 0.0, 4.9, 4.9, 4.8], "r²SCAN+rVV10": [-0.77, 0.0, 4.9, 4.9, 4.8], "optB88-vdW": [-0.83, 0.0, 4.9, 4.9, 4.8], "RPBE": [0.35, 0.35, -4.2, -3.4, -2.7]}, {"step": "Si3H8* → SiH3SiHSiH3* + H*", "times": "4/3", "rev-vdW-DF2": [-1.37, 0.0, 13.0, 13.1, 13.1], "r²SCAN+rVV10": [-1.53, 0.0, 13.0, 13.1, 13.1], "optB88-vdW": [-1.25, 0.11, 11.7, 11.8, 11.8], "RPBE": [-1.37, 0.13, 11.5, 11.5, 11.6], "bonds_at_the_saddle": "Si–H 2.20 Å", "log10_prefactor": 13.1}, {"step": "SiH3SiHSiH3* → SiH3SiH* + SiH3*", "times": "4/3", "rev-vdW-DF2": [-0.92, 8.3, 9.1, 9.6], "r²SCAN+rVV10": [-1.02, 0.42, 8.5, 9.3, 9.8], "optB88-vdW": [-0.8, 0.54, 7.2, 8.2, 8.9], "RPBE": [-0.63, 0.5, 7.7, 8.6, 9.2], "bonds_at_the_saddle": "Si–Si 3.15 Å", "log10_prefactor": 13.0}, {"step": "SiH3SiH* → SiH3* + SiH*", "times": "4/3", "rev-vdW-DF2": [-0.68, 0.54, 7.3, 8.3, 9.0], "r²SCAN+rVV10": [-0.87, 0.53, 7.4, 8.4, 9.1], "optB88-vdW": [-0.69, 0.56, 7.1, 8.1, 8.9], "RPBE": [-0.78, 0.43, 8.4, 9.3, 9.8], "bonds_at_the_saddle": "Si–Si 2.57 Å", "log10_prefactor": 13.1}, {"step": "SiH3* → SiH2* + H*", "times": "8/3", "rev-vdW-DF2": [-0.27, 0.48, 8.3, 9.1, 9.6], "r²SCAN+rVV10": [-0.37, 0.5, 8.2, 9.0, 9.5], "optB88-vdW": [-0.17, 0.59, 7.2, 8.2, 8.8], "RPBE": [-0.21, 0.56, 7.5, 8.4, 9.1], "bonds_at_the_saddle": "Si–H 2.18 Å", "log10_prefactor": 13.3}, {"step": "SiH2* → SiH* + H*", "times": "8/3", "rev-vdW-DF2": [-0.47, 0.27, 10.9, 11.3, 11.6], "r²SCAN+rVV10": [-0.57, 0.28, 10.8, 11.3, 11.6], "optB88-vdW": [-0.46, 0.3, 10.6, 11.1, 11.4], "RPBE": [-0.48, 0.26, 11.0, 11.4, 11.7], "bonds_at_the_saddle": "Si–H 2.05 Å", "log10_prefactor": 13.7}, {"step": "SiH* → Si* + H*", "times": "4", "rev-vdW-DF2": [-0.23, 0.49, 8.5, 9.3, 9.8], "r²SCAN+rVV10": [-0.21, 0.64, 6.9, 7.9, 8.7], "optB88-vdW": [-0.22, 0.51, 8.2, 9.1, 9.7], "RPBE": [-0.18, 0.52, 8.1, 8.9, 9.6], "bonds_at_the_saddle": "Si–H 2.09 Å", "log10_prefactor": 13.6}, {"step": "2 H* → H2*", "times": "16/3", "rev-vdW-DF2": [0.97, 1.3, 0.1, 2.5, 4.1], "r²SCAN+rVV10": [1.15, 1.46, -1.6, 1.0, 2.9], "optB88-vdW": [0.96, 1.33, -0.2, 2.1, 3.8], "RPBE": [0.93, 1.29, 0.2, 2.5, 4.1], "bonds_at_the_saddle": "H–H 1.20 Å", "log10_prefactor": 13.8}, {"step": "H2* → H2(g)", "times": "16/3", "rev-vdW-DF2": [0.14, 0.14, 13.0, 13.1, 13.1], "r²SCAN+rVV10": [0.17, 0.17, 13.0, 13.1, 13.1], "optB88-vdW": [0.11, 0.11, 13.0, 13.1, 13.1], "RPBE": [-0.06, 0.0, 13.0, 13.1, 13.1], "log10_prefactor": 14.3}]}]}, "competing_reactions": {"fastest_steps_of_each_reactant_and_ligand": {"ZrCl4*": [{"step": "ZrCl4* → ZrCl3* + Cl*", "values": "as above"}, {"step": "ZrCl4* + Si* → ZrCl3* + SiCl*", "rev-vdW-DF2": [-0.28, 0.65, 5.7, 6.9, 7.8], "r²SCAN+rVV10": [-0.37, 0.71, 5.1, 6.4, 7.3], "optB88-vdW": [-0.19, 0.7, 5.2, 6.5, 7.4], "RPBE": [-0.59, 0.57, 6.5, 7.6, 8.3], "bonds_at_the_saddle": "Zr–Cl 2.66 Å, Cl–Si 2.55 Å", "log10_prefactor": 12.6}, {"step": "ZrCl4* → ZrCl4(g)", "rev-vdW-DF2": [1.64, 1.64, 0.9, 3.8, 5.8], "r²SCAN+rVV10": [1.64, 1.64, 1.0, 3.8, 5.8], "optB88-vdW": [1.61, 1.61, 1.2, 4.0, 6.0], "RPBE": [-0.02, 0.0, 13.0, 13.1, 13.1], "log10_prefactor": 18.2}], "Si3H8*": [{"step": "Si3H8* → SiH3SiHSiH3* + H*", "values": "as above"}, {"step": "Si3H8* → SiH3SiH2SiH2* + H*", "rev-vdW-DF2": [-1.41, 0.17, 11.6, 11.8, 12.0], "r²SCAN+rVV10": [-1.62, 0.17, 11.7, 11.9, 12.0], "optB88-vdW": [-1.33, 0.25, 10.8, 11.1, 11.4], "RPBE": [-1.33, 0.24, 10.9, 11.2, 11.4], "bonds_at_the_saddle": "Si–H 1.83 Å", "log10_prefactor": 13.3}, {"step": "Si3H8* → SiH3SiH2* + SiH3*", "rev-vdW-DF2": [-1.77, 0.1, 11.3, 11.4, 11.5], "r²SCAN+rVV10": [-1.96, 0.07, 11.7, 11.7, 11.7], "optB88-vdW": [-1.62, 0.2, 10.3, 10.6, 10.8], "RPBE": [-1.59, 0.23, 10.0, 10.3, 10.5], "bonds_at_the_saddle": "Si–Si 2.37 Å", "log10_prefactor": 12.3}, {"step": "Si3H8* → Si3H8(g)", "rev-vdW-DF2": [0.81, 0.81, 9.8, 11.1, 12.0], "r²SCAN+rVV10": [0.77, 0.77, 10.1, 11.4, 12.3], "optB88-vdW": [0.83, 0.83, 9.6, 11.0, 11.9], "RPBE": [-0.35, 0.0, 13.0, 13.1, 13.1], "log10_prefactor": 18.2}]}, "the_precursor_alone": {"about": "One dose and purge of the precursor on the clean face at 400 °C, in rev-vdW-DF2's simulation.", "gases_given_off_less_taken_up_per_nm2": {"ZrCl4(g)": -0.57}, "left_on_each_nm2": {"Si*": 4.4, "Cl*": 2.3}, "one_of_its_routes": "ZrSi2(s) + ZrCl4(g) → 2 ZrSi(s) + 4 Cl*", "steps": [{"step": "ZrCl4(g) → ZrCl4*", "values": "as above"}, {"step": "ZrCl4* → ZrCl3* + Cl*", "values": "as above"}, {"step": "ZrCl3* → ZrCl2* + Cl*", "values": "as above"}, {"step": "ZrCl2* → ZrCl* + Cl*", "values": "as above"}, {"step": "ZrCl* → Zr* + Cl*", "values": "as above"}, {"step": "Zr* → Zr(s)", "values": "as above"}, {"step": "ZrSi2(s) → ZrSi(s) + Si*", "times": "2", "reaction_energy_eV": {"rev-vdW-DF2": -0.1, "r²SCAN+rVV10": -0.19, "optB88-vdW": -0.13, "RPBE": -0.17}}, {"step": "1/2 Zr(s) + Si* → 1/2 ZrSi2(s)", "times": "2", "values": "as above"}]}, "by_thermodynamics": {"about": "Each reactant's most favourable overall reaction by itself or with the film, whatever its rate, among the calculated solids and this network's gases, by rev-vdW-DF2's free energy at 300 °C.", "ZrCl4": "none", "Si3H8": {"reaction": "Si3H8(g) → 3 Si(s) + 4 H2(g)", "electronic energy, and free energy at 200, 300 and 400 °C with each gas at 1 bar, in eV": {"rev-vdW-DF2": [-0.87, -2.29, -2.55, -2.82], "r²SCAN+rVV10": [-0.72, -2.15, -2.41, -2.68], "optB88-vdW": [-0.78, -2.2, -2.47, -2.74], "RPBE": [-0.21, -1.63, -1.89, -2.16]}, "agreement": "The functionals agree on the sign at 300 °C, where they differ by up to 0.66 eV, or 28% of its mean size."}}, "decomposition_in_the_gas": {"method": "Single points in Gaussian bases in our DFT code, on PBE0-D3(BJ) structures, for the single steps that a search with the learned potential OrbMol-v2 found likeliest. Saddles have transition-state theory's rates, and bonds that break without one a ceiling, from rejoining at every collision. The rates are for 10 Pa of the vapour in 100 Pa of N2, and are forward ones alone, so less is lost where the products rejoin. Surfaces, chains and routes of several steps aren't counted, and can be far faster. Against 5 measured rates of silanes' and aluminium alkyls' eliminations at high pressure, the rates were off by a mean factor of 18.1 in ωB97M-V, 19.8 in PBE0-D3(BJ) and 86.0 in r²SCAN-D4. As free-energy barriers, in ωB97M-V, 8 differences between them of over 0.2 eV (0.68 on average) were 29% off, and 100% had the right sign. So ωB97M-V missed our pass mark (tenfold, with differences under 50% off and 85% right in sign). No transition metal's rate was checked, nor the slowing at low pressure. These rates aren't in the simulation.", "ZrCl4": {"fastest_at_400_°C": "ZrCl4 → ZrCl3 + Cl", "log10 of a ceiling on the calculated channels' forward rate per second at 200, 300 and 400 °C": {"ωB97M-V": [-35.0, -26.0, -19.9], "PBE0-D3(BJ)": [-35.0, -26.1, -19.9], "r²SCAN-D4": [-35.9, -26.8, -20.5], "ωB97M(2)": [-35.0, -26.0, -19.9], "CCSD(T)": [-34.6, -25.7, -19.7]}}, "Si3H8": {"fastest_at_400_°C": "Si3H8 → SiH3SiH + SiH4", "log10 of a ceiling on the calculated channels' forward rate per second at 200, 300 and 400 °C": {"ωB97M-V": [-6.4, -2.3, 0.6], "PBE0-D3(BJ)": [-8.8, -4.2, -1.2], "r²SCAN-D4": [-8.9, -4.2, -1.1], "ωB97M(2)": [-6.9, -2.7, 0.2], "CCSD(T)": [-7.0, -2.7, 0.2]}}}}, "simulated_growth": {"about": "Simulated every 25 °C. Growth is the metal's atoms a nm² in the last cycle, and counts from 0.15. It's unlimited, as in chemical vapour deposition, if it's over 30 or if a dose of the precursor by itself still deposits over a quarter as much after 200 to 1,900 s of it, on the shared steps, which lack any traps or routes that this cycle's add. That deposit may then still be changing, by tenfold or more. What one reactant deposits otherwise is named at about that share, and etching is a net loss of the metal. Such rates assume an endless supply of gas. Self-limited growth needn't be saturated, since the cycle may clear the residues that stop a reactant by itself. A window is where growth is self-limited, the metal's share of the deposit is within 9 at.% of the film's, the precursor doesn't go on depositing with its residues, and no foreign solid is named. One is named only if it's favoured at the end of every dose (in unlimited growth, of the precursor's), among the elements and the incomplete set of compounds, nearly all binary, that were calculated. The face also has to hold over one atom a nm² of each of its foreign elements, even if only in whole ligands, so a solid may be favoured within a window too. Of several, the one that gains most for each of its atoms is named, though another may be more stable. All four functionals put every checked deposition from a halide, a carbonyl or RuO4 too far uphill, by about half of its enthalpy's mean size, so a lack of growth, or etching, may be false even where they agree.", "doubt": "Whether the film grows up to 400 °C in rev-vdW-DF2 is reversed if a metal atom can join or leave the film with one halogen, as at a kink.", "rev-vdW-DF2": {"outcomes": {"50 to 400 °C": "no growth of ZrSi2", "425 to 625 °C": "self-limited growth", "650 °C": "self-limited growth; a dose converts or removes nearly all of the main solid within reach, so the amounts may depend on that assumed depth"}, "°C": [100, 150, 200, 250, 300, 350, 400], "Zr in a cycle": [0, 0, 0, 0.0064, 0.021, 0.051, 0.13], "Si in a cycle": [0, 0, 0, 0.013, 0.043, 0.1, 0.27], "Zr from the precursor alone": [0, 0, 0, 0.028, 0, 0, 0], "at_400_°C_where_the_cycles_give_no_growth": {"left_on_each_nm2": {"Si*": 16, "Cl*": 3.2}, "most_limiting_step": "SiCl2* → SiCl2(g), in the dose and purge of ZrCl4. Its barrier on the bare face is 2.33 eV. Made ten times faster both ways, it raises the growth a few cycles later from 0.13 to 0.5, the most of 11 tried that pile up no residue. Over the last 20 of 200 more cycles the mean growth is 0.5 with that haste, and 0.13 without."}}, "r²SCAN+rVV10": {"outcomes": {"50 to 500 °C": "no growth of ZrSi2", "525 to 650 °C": "self-limited growth"}, "°C": [100, 150, 200, 250, 300, 350, 400], "Zr in a cycle": [0, 0, 0, 0, 0, 0.0054, 0.0094], "Si in a cycle": [0, 0, 0, 0, 0, 0.011, 0.019], "Zr from the precursor alone": [0, 0, 0, 0, 0.025, 0, 0], "at_400_°C_where_the_cycles_give_no_growth": {"left_on_each_nm2": {"Si*": 16, "Cl*": 3.2}, "most_limiting_step": "SiCl2* → SiCl2(g), in the dose and purge of ZrCl4. Its barrier on the bare face is 2.73 eV. Made ten times faster both ways, it raises the growth a few cycles later from 0.0094 to 0.024, the most of 10 tried that pile up no residue. Over the last 20 of 200 more cycles the mean growth is 0.024 with that haste, and 0.0094 without."}}, "optB88-vdW": {"°C": [100, 150, 200, 250, 300, 350, 400], "Zr in a cycle": [0, 0, 0, 0.0052, 0.023, 0.052, 0.17], "Si in a cycle": [0, 0, 0, 0.01, 0.045, 0.1, 0.33], "Zr from the precursor alone": [0, 0, 0, 0.025, 0.02, 0, 0], "at_375_°C_where_the_cycles_give_no_growth": {"left_on_each_nm2": {"Si*": 16, "Cl*": 2.5}, "most_limiting_step": "SiCl2* → SiCl2(g), in the dose and purge of ZrCl4. Its barrier on the bare face is 2.27 eV. Made ten times faster both ways, it raises the growth a few cycles later from 0.083 to 0.32, the most of 12 tried that pile up no residue. Over the last 20 of 200 more cycles the mean growth is 0.32 with that haste, and 0.083 without."}}, "RPBE": {"outcomes": {"50 to 625 °C": "no growth of ZrSi2", "650 °C": "etching"}, "°C": [100, 150, 200, 250, 300, 350, 400], "Zr in a cycle": [0, 0, 0, 0, 0, 0, 0], "Si in a cycle": [0, 0, 0, 0, 0, 0, 0], "Zr from the precursor alone": [0, 0, 0, 0, 0, 0, 0], "at_400_°C_where_the_cycles_give_no_growth": {"left_on_each_nm2": {"Si*": 6.6, "Cl*": 0.056}, "most_limiting_step": "SiCl2* → SiCl2(g), in the dose and purge of ZrCl4. Its barrier on the bare face is 1.68 eV. Made ten times faster both ways, it raises the growth a few cycles later from -0.00025 to 0.0012, the most of 19 tried that pile up no residue. Over the last 20 of 200 more cycles the mean growth is 0.00068 with that haste, and -0.00029 without."}}, "rev-vdW-DF2, if every adsorbate crowds every other": {"50 to 475 °C": "no growth of ZrSi2", "500 to 625 °C": "self-limited growth", "650 °C": "self-limited growth; a dose converts or removes nearly all of the main solid within reach, so the amounts may depend on that assumed depth"}}, "one_simulated_cycle": {"about": "Cycle 5 of rev-vdW-DF2's simulation at 425 °C, on each nm². Only the largest amounts are given.", "doses": [{"dose": "ZrCl4", "gases_given_off_less_taken_up": {"SiCl2(g)": 0.58, "ZrCl4(g)": -0.31}, "left_after_its_purge": {"Si*": 15, "Cl*": 3.2}, "change_in_solids": {"ZrSi2(s)": 0.31}}, {"dose": "Si3H8", "gases_given_off_less_taken_up": {"H2(g)": 1.6, "Si3H8(g)": -0.41, "SiCl2(g)": 0.035}, "left_after_its_purge": {"Si*": 16, "Cl*": 3.1}, "change_in_solids": {}}]}, "simulated_window_up_to_400_°C": {"rev-vdW-DF2": "none", "r²SCAN+rVV10": "none", "optB88-vdW": "400 °C", "RPBE": "none", "agreement": "The functionals disagree on whether there is one.", "rev-vdW-DF2, if every adsorbate crowds every other": "none", "rev-vdW-DF2, if a metal atom can join or leave the film with one halogen, as at a kink": "375 to 400 °C"}}